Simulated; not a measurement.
{"formula": "Ni2Au2Zn3", "space_group": "C2/m", "property": "electric field gradients and quadrupole couplings", "method": {"name": "r²SCAN", "program": "our DFT code", "known_error": "These runs use's own PAW data, which differ from the ground state's."}, "notes": ["The gradients are for atoms at rest. Vzz is the tensor's principal value of largest size. A coupling is the size of eQVzz/h, for the isotope's tabulated quadrupole moment Q (Stone, IAEA, INDC(NDS)-0833, 2021). A site's number counts its element's sites in the structure's order.", "Spin–orbit coupling is left out, which can move the gradients at and beside Au. In our tests it moved some heavy elements' by next to nothing, and Bi's in Bi₂Se₃ by over half."], "caution": "Some of these results are doubtful; see the notes after them.", "structure": {"cell": {"a": 8.222, "b": 3.832, "c": 6.195, "beta": 99.85}, "sites": [["Ni", "4i", 0.1303, 0, 0.4177], ["Au", "4i", 0.2872, 0, 0.8374], ["Zn", "2a", 0, 0, 0], ["Zn", "4i", 0.421, 0, 0.3138]], "relaxed_in": "r²SCAN", "starting_structure": "a calculated one from the Alexandria database"}, "values": {"sites": {"Ni": {"Vzz_1e21_V_per_m2": -0.76, "asymmetry": 0.43, "isotope": "61Ni", "quadrupole_coupling_size_MHz": 2.99, "highest_NQR_line_MHz": 1.54}, "Au": {"Vzz_1e21_V_per_m2": 8.7, "asymmetry": 0.01, "Vzz_axis": "at 48° to its shortest bond (to Zn)", "isotope": "197Au", "quadrupole_coupling_size_MHz": 115, "highest_NQR_line_MHz": 57.6}, "Zn1": {"Vzz_1e21_V_per_m2": -3.41, "asymmetry": 0.07, "isotope": "67Zn", "quadrupole_coupling_size_MHz": 10.1, "highest_NQR_line_MHz": 3.01}, "Zn2": {"Vzz_1e21_V_per_m2": 3.1, "asymmetry": 0.24, "isotope": "67Zn", "quadrupole_coupling_size_MHz": 9.14, "highest_NQR_line_MHz": 2.71}}}, "ground_state": {"method": "r²SCAN", "program": "our DFT code", "energy_above_hull_meV_per_atom": 68, "magnetic_order": "none"}, "notes_on_the_results": {"notes": ["By Löwdin's projections in our DFT code, Au's d orbitals hold 9.76 electrons, and dxy + dx²−y² − (dxz + dyz)/2 − dz² is −0.01, with z along the axis of Vzz. These counts move charge from anions to cations, so they compare only between sites with like neighbours, and to about 0.03 electron. A positive imbalance makes Vzz more positive, but uneven p orbitals, which aren't counted, often outweigh it.", "The gradient at Au is less sure than the known error says. Those of linear gold(I) were 11 to 38% too small, and those of square-planar gold(III) up to 1.9 mm/s off, most of all where the measured one is near zero.", "The gradient at Ni is less sure than the known error says. In our repeats of gradients over 0.3 × 10²¹ V/m² that passed our other checks, our DFT code's and VASP's sizes differed by over a quarter at 17 of 48 sites of Ni, against 4% of the sites of most other elements.", "At Ni, Zn1 and Zn2, a coarser mesh of k-points may change the gradient by up to a quarter, or by 0.04 × 10²¹ V/m² where it is small."]}, "run_times": {"this_property": ["Our DFT code, r²SCAN single point with electric field gradients (7 atoms, 4,224 k-points): 77 s on 16 vCPUs (Intel Xeon).", "Our DFT code, r²SCAN single point with electric field gradients on a coarser k-mesh as a check (7 atoms, 1,920 k-points): 86 s on 4 vCPUs (Intel Xeon).", "Our DFT code, r²SCAN single point (7 atoms, 960 k-points): 13 s on 16 vCPUs (AMD EPYC).", "Together these used 30 vCPU-minutes."]}}